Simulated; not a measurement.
{"material": "amorphous SiO₂/largely crystalline HfO₂ with an oxide layer of 50% La and 50% U", "family": "dipole layers between amorphous silica and largely crystalline hafnia", "design": {"dopant": "U", "codopant": "La", "share": 50}, "added_cations_1e14_per_cm2": {"La": 3.63, "U": 3.63}, "method": "Learned potentials made this structure. NEP89 quenched the two films, and PET-MAD relaxed them, and then, with every mass set to 25 u, melted the middle of the stack at 5000 K, held it at 3200 K for 4.5 ps, cooled it to 1400 K in 9 ps and then to 100 K, and relaxed it. r²SCAN at 500 eV (PAW, Γ point, dipole correction) then relaxed it for up to 12 steps, towards 0.12 eV/Å. Atoms tagged 0 stayed where the potentials put them, and those tagged 2 moved as one body. The undoped stacks' and crystalline oxides' values were calculated beforehand in the DFT code, with the same PAW files. A threshold shift is the vacuum step of a blank, which is the same stack with a layer of HfO₂, less this stack's.", "check_against_measurements": "This method missed its check: for six elements, differences between mean shifts were 0.32 V off, where 0.25 was allowed and predicting no change gives 0.44. That supports a large change's direction, and not its size. The other quantities are unchecked. No measured shift was compared for U.", "limits": "There is no silicon channel, gate metal or fixed charge, and the layer was put at the interface by hand. The potentials have no explicit long-range electrostatics. PET-MAD's energies favour large dipoles more than r²SCAN's do, so it probably exaggerates differences between layers. The slab's free faces can set its gap. The melt's height is fixed by an assumed volume for each oxide, which the added thickness mostly repeats.", "note": "This is one small glass. Its step scatters from glass to glass by 0.6 to 1.2 V, depending on the layer, so only the mean of many is a prediction. A state's shares are as the DFT code divides it among the atoms, and another division would give other shares.", "zero_of_the_shifts": "The blank only adds HfO₂ to HfO₂, which should shift nothing, yet its vacuum step lies 0.26 ± 0.05 V from that of the stack with no layer, for an unknown cause. So the zero of these shifts is unsure by about that much, and those from the blank were mostly more negative than the measured ones.", "threshold_shift_of_all_cells_V": {"mean": -0.339, "standard_error": 0.064, "cells": 125, "mean_from_the_stack_with_no_layer": -0.081}, "r2SCAN": {"vacuum_step_hafnia_less_silica_eV": -0.104, "slab_gap_eV": 1.316, "highest_filled_state_shares": {"Si": 0.0, "O": 0.95, "Hf": 0.04, "La": 0.0, "U": 0.01}, "lowest_empty_state_shares": {"Si": 0.0, "O": 0.09, "Hf": 0.0, "La": 0.0, "U": 0.91}, "threshold_shift_V": -1.288, "largest_force_left_eV_per_angstrom": 1.015, "dopants": {"La": {"effective_coordination_number": 5.69, "oxygen_bond_angstrom": 2.425, "share_of_its_oxygens_on_Si": 0.32, "share_of_its_oxygens_on_Hf": 0.48}, "U": {"effective_coordination_number": 4.44, "oxygen_bond_angstrom": 1.999, "share_of_its_oxygens_on_Si": 0.16, "share_of_its_oxygens_on_Hf": 0.47}}, "Si_O_Si_bridges": 44, "oxygens_on_one_Si": 8, "O_O_bonds": 0}, "structure_from_the_learned_potentials": {"cell_angstrom": [10.5, 10.5, 30.0], "elements": "Si O O O O O O O O O Si Si O Si O O O O O Si O O Si Si Si O O Si O O O O O Si Si Si Si O O O Si O Si O O Si O Si O O O O O O O Si Si O O Si O Si Si O O Si O O O O O Si Hf Hf O Hf Hf O O O Hf O Hf O O O O O O O O O O O Hf Hf O O O O O O O O O O O Hf O O O Hf O Hf Hf O Hf O O Hf O Hf Hf O O Hf O O Hf O O Hf Hf O Hf O O O Hf O Hf O O Hf O La O U O O O La O O O O U La O O O O La U O O O U O O", "tags": "01001000000011111010000110011010001111010101011010101011001001100001111011121212221222222221112211222112122112121211121212221112211121211112122111111111111111111111111111", "positions_angstrom": [[1.001, 0.464, 6.285], [0.712, 9.086, 9.976], [0.733, 9.462, 5.659], [10.414, 1.648, 5.944], [3.026, 8.542, 11.228], [9.079, 9.995, 8.622], [3.467, 5.588, 7.497], [7.79, 6.24, 5.297], [2.524, 7.428, 5.672], [0.857, 7.606, 7.61], [3.625, 1.691, 6.749], [9.263, 5.832, 5.88], [9.437, 2.234, 12.325], [4.155, 9.582, 11.797], [6.903, 1.893, 12.975], [7.55, 4.185, 12.088], [7.148, 6.626, 11.593], [1.061, 4.887, 7.847], [1.547, 1.973, 12.263], [0.24, 6.236, 8.24], [2.949, 3.075, 7.236], [9.174, 3.035, 7.977], [0.988, 7.881, 6.008], [6.99, 5.146, 10.94], [4.291, 3.627, 10.575], [4.939, 6.402, 5.349], [7.831, 2.153, 5.919], [0.319, 2.318, 11.362], [10.318, 6.208, 9.808], [4.55, 7.909, 7.429], [4.891, 2.267, 9.925], [6.599, 3.22, 7.977], [0.977, 0.293, 7.891], [2.572, 4.368, 8.11], [7.91, 2.615, 11.906], [0.084, 10.4, 9.2], [0.285, 5.458, 11.207], [7.466, 9.064, 10.501], [10.41, 6.859, 5.287], [5.382, 8.484, 12.136], [3.802, 6.824, 6.464], [7.804, 2.38, 10.273], [9.294, 2.764, 6.353], [7.87, 4.87, 9.606], [5.089, 1.95, 6.081], [6.421, 7.953, 11.015], [5.439, 4.822, 10.57], [7.906, 3.385, 8.954], [3.048, 4.153, 9.638], [3.947, 0.714, 7.982], [3.75, 0.0, 13.008], [9.305, 6.053, 7.504], [0.073, 1.21, 10.162], [6.349, 5.993, 7.459], [2.172, 4.82, 14.071], [6.904, 2.324, 14.599], [7.565, 9.588, 8.953], [6.233, 4.165, 5.522], [1.521, 6.63, 11.402], [6.339, 5.727, 5.852], [6.504, 0.295, 8.727], [5.008, 0.79, 9.234], [1.425, 8.318, 11.224], [2.498, 0.951, 5.837], [7.126, 8.416, 7.934], [6.422, 2.822, 6.39], [9.533, 4.225, 5.628], [10.115, 5.408, 12.663], [5.588, 7.363, 9.745], [3.986, 7.367, 16.546], [4.644, 10.29, 10.428], [5.906, 7.376, 8.164], [1.768, 2.673, 20.552], [9.888, 1.091, 15.25], [8.776, 4.052, 19.075], [8.853, 6.98, 24.284], [5.579, 8.17, 20.566], [1.849, 8.235, 22.7], [5.346, 9.482, 19.017], [1.852, 0.26, 22.894], [3.602, 9.647, 23.183], [5.351, 8.235, 22.702], [6.974, 5.386, 19.305], [0.105, 5.831, 24.707], [3.601, 3.024, 24.655], [8.852, 5.508, 22.898], [0.102, 8.27, 24.656], [5.35, 2.984, 22.698], [7.098, 3.023, 24.654], [7.101, 8.273, 24.659], [3.603, 0.584, 24.708], [0.446, 7.077, 14.757], [3.551, 3.928, 21.047], [7.205, 6.888, 20.741], [3.602, 4.396, 23.183], [0.102, 9.645, 23.186], [0.083, 9.35, 21.066], [7.415, 7.469, 15.887], [0.102, 3.022, 24.652], [7.101, 0.583, 24.713], [1.852, 2.985, 22.698], [7.164, 9.421, 20.987], [5.455, 2.508, 15.299], [3.602, 5.833, 24.71], [8.81, 9.177, 18.749], [8.851, 8.235, 22.702], [5.354, 0.259, 22.894], [10.426, 5.327, 19.205], [3.627, 1.395, 20.845], [5.351, 5.51, 22.895], [5.477, 5.693, 14.193], [7.101, 9.646, 23.188], [10.493, 1.71, 20.597], [1.853, 6.98, 24.282], [5.211, 2.767, 20.596], [0.146, 4.231, 21.049], [8.875, 2.802, 20.655], [8.851, 0.259, 22.899], [9.23, 5.535, 15.845], [5.352, 1.73, 24.282], [3.637, 9.169, 21.053], [8.852, 1.731, 24.283], [5.351, 6.98, 24.284], [7.1, 5.834, 24.708], [4.915, 1.59, 18.482], [3.627, 0.065, 19.341], [7.194, 1.708, 20.283], [0.102, 0.583, 24.709], [1.853, 1.732, 24.281], [2.49, 6.396, 19.797], [1.207, 3.696, 18.763], [1.656, 8.196, 20.636], [7.1, 4.396, 23.183], [0.055, 6.911, 20.479], [0.103, 4.396, 23.182], [2.062, 1.272, 18.853], [7.033, 4.206, 21.067], [5.244, 6.701, 19.187], [8.854, 8.126, 20.457], [1.854, 5.51, 22.891], [1.344, 2.316, 17.337], [3.598, 8.274, 24.653], [8.851, 2.985, 22.699], [4.804, 3.313, 17.2], [3.854, 3.658, 12.107], [3.146, 2.123, 13.861], [7.635, 3.785, 14.657], [1.452, 9.073, 14.514], [3.067, 2.465, 16.399], [0.323, 3.156, 15.454], [0.423, 3.873, 10.759], [3.734, 6.14, 12.753], [2.947, 7.9, 13.956], [0.853, 6.239, 17.595], [8.723, 6.53, 18.73], [0.773, 8.982, 12.539], [0.4, 5.127, 14.817], [7.2, 0.272, 18.578], [9.878, 9.619, 15.066], [7.854, 1.286, 15.386], [1.382, 0.737, 14.805], [5.518, 3.942, 19.051], [9.704, 7.918, 16.921], [7.123, 5.7, 15.251], [6.449, 4.815, 17.017], [10.184, 1.17, 17.137], [2.407, 8.886, 18.891], [3.191, 6.771, 18.033], [1.597, 8.856, 16.373], [3.55, 4.83, 17.433]]}, "structure_after_r2SCAN": {"cell_angstrom": [10.5, 10.5, 30.0], "elements": "Si O O O O O O O O O Si Si O Si O O O O O Si O O Si Si Si O O Si O O O O O Si Si Si Si O O O Si O Si O O Si O Si O O O O O O O Si Si O O Si O Si Si O O Si O O O O O Si Hf Hf O Hf Hf O O O Hf O Hf O O O O O O O O O O O Hf Hf O O O O O O O O O O O Hf O O O Hf O Hf Hf O Hf O O Hf O Hf Hf O O Hf O O Hf O O Hf Hf O Hf O O O Hf O Hf O O Hf O La O U O O O La O O O O U La O O O O La U O O O U O O", "tags": "01001000000011111010000110011010001111010101011010101011001001100001111011121212221222222221112211222112122112121211121212221112211121211112122111111111111111111111111111", "positions_angstrom": [[1.001, 0.464, 6.285], [0.737, 9.021, 9.88], [0.733, 9.462, 5.659], [10.414, 1.648, 5.944], [3.052, 8.471, 11.138], [9.079, 9.995, 8.622], [3.467, 5.588, 7.497], [7.79, 6.24, 5.297], [2.524, 7.428, 5.672], [0.857, 7.606, 7.61], [3.625, 1.691, 6.749], [9.263, 5.832, 5.88], [9.45, 2.177, 12.255], [4.129, 9.54, 11.764], [6.958, 1.569, 12.807], [7.446, 4.06, 12.119], [7.131, 6.566, 11.632], [1.061, 4.887, 7.847], [1.508, 1.879, 12.276], [0.24, 6.236, 8.24], [2.949, 3.075, 7.236], [9.174, 3.035, 7.977], [0.988, 7.881, 6.008], [6.979, 5.094, 10.95], [4.309, 3.622, 10.509], [4.939, 6.402, 5.349], [7.831, 2.153, 5.919], [0.34, 2.272, 11.323], [10.306, 6.174, 9.798], [4.55, 7.909, 7.429], [4.915, 2.275, 9.864], [6.599, 3.22, 7.977], [0.977, 0.293, 7.891], [2.572, 4.368, 8.11], [7.908, 2.491, 11.865], [0.094, 10.361, 9.182], [0.285, 5.411, 11.182], [7.484, 9.032, 10.498], [10.41, 6.859, 5.287], [5.38, 8.474, 12.123], [3.802, 6.824, 6.464], [7.807, 2.352, 10.234], [9.294, 2.764, 6.353], [7.916, 4.846, 9.658], [5.089, 1.95, 6.081], [6.443, 7.927, 11.032], [5.452, 4.815, 10.501], [7.906, 3.385, 8.954], [3.047, 4.167, 9.628], [3.947, 0.714, 7.982], [3.637, -0.071, 12.965], [9.305, 6.053, 7.504], [0.098, 1.167, 10.137], [6.349, 5.993, 7.459], [2.362, 4.869, 13.916], [6.993, 1.873, 14.453], [7.565, 9.588, 8.953], [6.233, 4.165, 5.522], [1.502, 6.594, 11.394], [6.339, 5.727, 5.852], [6.504, 0.295, 8.727], [5.009, 0.78, 9.225], [1.439, 8.279, 11.155], [2.498, 0.951, 5.837], [7.126, 8.416, 7.934], [6.422, 2.822, 6.39], [9.533, 4.225, 5.628], [10.049, 5.31, 12.604], [5.618, 7.344, 9.752], [4.403, 7.848, 16.123], [4.634, 10.306, 10.436], [5.906, 7.376, 8.164], [2.002, 2.671, 20.052], [9.75, 1.357, 14.96], [9.024, 4.131, 18.582], [9.107, 6.963, 23.749], [5.844, 8.261, 20.041], [2.104, 8.218, 22.164], [5.644, 9.609, 18.515], [2.107, 0.243, 22.359], [3.856, 9.63, 22.648], [5.606, 8.218, 22.166], [7.24, 5.44, 18.876], [0.36, 5.814, 24.172], [3.856, 3.007, 24.119], [9.107, 5.491, 22.363], [0.356, 8.253, 24.121], [5.605, 2.967, 22.163], [7.352, 3.006, 24.118], [7.356, 8.256, 24.124], [3.858, 0.567, 24.173], [0.345, 7.162, 14.397], [3.784, 3.959, 20.501], [7.446, 6.922, 20.241], [3.857, 4.378, 22.648], [0.356, 9.628, 22.651], [0.356, 9.339, 20.488], [7.471, 7.161, 14.851], [0.357, 3.005, 24.117], [7.356, 0.566, 24.177], [2.107, 2.968, 22.163], [7.445, 9.435, 20.504], [5.564, 2.41, 14.996], [3.857, 5.816, 24.175], [8.917, 9.222, 18.169], [9.106, 8.218, 22.166], [5.608, 0.242, 22.359], [10.716, 5.322, 18.662], [3.87, 1.429, 20.372], [5.605, 5.492, 22.36], [5.553, 5.238, 13.889], [7.356, 9.629, 22.653], [10.733, 1.712, 20.099], [2.108, 6.963, 23.746], [5.448, 2.822, 20.053], [0.417, 4.238, 20.506], [9.13, 2.815, 20.12], [9.106, 0.242, 22.364], [9.17, 5.39, 15.518], [5.607, 1.714, 23.746], [3.897, 9.171, 20.53], [9.106, 1.714, 23.748], [5.606, 6.964, 23.749], [7.355, 5.817, 24.173], [5.086, 1.732, 18.032], [3.914, 0.116, 18.877], [7.448, 1.789, 19.647], [0.357, 0.566, 24.173], [2.108, 1.715, 23.746], [2.539, 6.404, 19.0], [1.436, 3.638, 18.244], [1.897, 8.161, 20.097], [7.355, 4.379, 22.648], [0.269, 6.92, 19.923], [0.358, 4.379, 22.647], [2.239, 1.146, 18.38], [7.277, 4.219, 20.541], [5.467, 6.815, 18.659], [9.091, 8.183, 19.91], [2.109, 5.493, 22.356], [1.433, 2.123, 16.908], [3.852, 8.257, 24.118], [9.106, 2.968, 22.164], [4.955, 3.472, 16.77], [3.884, 3.621, 12.028], [3.164, 2.177, 13.783], [8.172, 3.027, 14.52], [1.447, 9.191, 14.371], [3.163, 2.715, 16.098], [0.432, 3.265, 15.112], [0.475, 3.825, 10.73], [3.796, 6.187, 12.684], [2.868, 7.895, 13.896], [0.885, 5.956, 16.77], [8.935, 6.588, 18.212], [0.786, 9.054, 12.395], [0.586, 5.236, 14.72], [7.46, 0.453, 17.837], [9.952, 9.83, 14.685], [7.666, 0.708, 15.37], [1.374, 0.912, 15.077], [5.694, 4.114, 18.555], [9.373, 7.878, 16.31], [7.372, 5.259, 14.554], [6.676, 4.69, 16.364], [9.909, 1.476, 16.843], [2.761, 8.896, 18.385], [3.502, 7.01, 17.412], [1.458, 8.675, 16.184], [3.901, 5.168, 16.686]]}, "run_times": ["melt and quench of 2 cells with the learned potential PET-MAD, 64 runs (170 atoms): 2,102 to 7,234 s each on 4 vCPUs (AMD EPYC, Intel Xeon).", "r²SCAN relaxation, 128 runs (170 atoms): 391 to 4,549 s each on 16 vCPUs (AMD EPYC, Intel Xeon).", "HSE06 single point, 4 runs (170 atoms): 601 to 2,364 s each on 16 vCPUs (AMD EPYC, Intel Xeon)."]}